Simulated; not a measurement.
{"formula": "Ti5Si2Bi", "space_group": "I4/mcm", "property": "electric field gradients and quadrupole couplings", "method": {"name": "r²SCAN", "program": "dft", "known_error": "In our tests on 74 crystals, 83 quadrupole couplings of various elements lay typically 10% from the measured ones, and within 25% four times in five, though small ones can be far off."}, "notes": ["The gradients are for atoms at rest. Vzz is the tensor's principal value of largest size. A coupling is the size of eQVzz/h, for the isotope's tabulated quadrupole moment Q (Stone, IAEA, INDC(NDS)-0833, 2021, and for Bi arXiv:2503.19488). A site's number counts its element's sites in the structure's order. The gradients are calculated with harder PAW data than usual, which can change the gradients at elements other than Bi by about a tenth.", "Spin–orbit coupling is left out, which can move the gradients at and beside Bi. In our tests it moved some heavy elements' by next to nothing, and Bi's in Bi₂Se₃ by over half."], "caution": "Some of these results are doubtful; see the notes after them.", "structure": {"cell": {"a": 6.648, "c": 12.238}, "sites": [["Ti", "4c", 0, 0, 0], ["Ti", "16l", 0.1631, 0.6631, 0.1382], ["Si", "8h", 0.3682, 0.8682, 0], ["Bi", "4a", 0, 0, 0.25]], "relaxed_in": "r²SCAN", "starting_structure": "a calculated one from the Alexandria database"}, "values": {"sites": {"Ti1": {"Vzz_1e21_V_per_m2": 5.25, "asymmetry": 0.0, "isotope": "49Ti", "quadrupole_coupling_size_MHz": 31.3, "highest_NQR_line_MHz": 6.71}, "Ti2": {"Vzz_1e21_V_per_m2": -1.26, "asymmetry": 0.85, "isotope": "49Ti", "quadrupole_coupling_size_MHz": 7.51, "highest_NQR_line_MHz": 1.48}, "Si": {"Vzz_1e21_V_per_m2": 2.36, "asymmetry": 0.1}, "Bi": {"Vzz_1e21_V_per_m2": 18.0, "asymmetry": 0.0, "Vzz_axis": "along c (towards a neighbouring Ti)", "isotope": "209Bi", "quadrupole_coupling_size_MHz": 184, "highest_NQR_line_MHz": 30.6}}}, "ground_state": {"method": "r²SCAN", "program": "dft", "energy_above_hull_meV_per_atom": 25, "magnetic_order": "none"}, "notes_on_the_results": {"notes": ["By Löwdin's projections, Bi's p orbital along the axis of Vzz holds 1.25 electrons, and the two across it 1.30 each on average. These counts move charge from anions to cations, so they compare only between sites with like neighbours, and to about 0.03 electron. In our tests an imbalance of under 0.2 electron followed the gradient poorly.", "At Ti1, Ti2 and Si, a coarser mesh of k-points may change the gradient by up to a quarter, or by 0.04 × 10²¹ V/m² where it is small.", "Where the asymmetry is near 1, Vzz's sign and axis say little."]}, "run_times": {"this_property": ["r²SCAN single point with electric field gradients (16 atoms, 800 k-points, 800 eV cutoff): 22 s on 16 vCPUs (AMD EPYC).", "r²SCAN single point with electric field gradients (16 atoms, 392 k-points, 800 eV cutoff): 50 s on 4 vCPUs (AMD EPYC).", "r²SCAN single point (16 atoms, 392 k-points): 34 s on 4 vCPUs (AMD EPYC).", "Together these used 11 vCPU-minutes."]}}